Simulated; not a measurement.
{"material": "amorphous Fe₅₇Co₂₁Ta₁₂Cr₁₀", "nominal_atomic_percent": {"Co": 21.0, "Cr": 10.0, "Fe": 57.0, "Ta": 12.0}, "how_its_cells_were_made": "The learned potential PET-OMat-S 1.0 cooled 4 melts of about 100 atoms (starting temperature 1800 to 1900 K) at 14 to 15 K/ps, with its pressure corrected to DFT's, to 45% of their starting temperature, and then to 300 K in a few ps. VASP, in r²SCAN at one k-point, with collinear spin from a ferromagnetic start, then relaxed each glass's atoms and volume at 0 K. So fast a quench leaves more disorder than a real glass has, and the composition may really crystallise or unmix.", "cell": "Number 1 of 4. One cell's values scatter about the glass's.", "atoms_in_the_cell": {"Co": 20, "Cr": 10, "Fe": 56, "Ta": 12}, "structure": {"method": "A learned potential's quench, relaxed in r²SCAN by VASP.", "cubic_cell_side_angstrom": 10.752, "positions_angstrom": {"Co": [[8.2, 8.69, 7.5], [2.05, 1.8, 1.93], [8.27, 4.5, 8.85], [8.64, 0.23, 6.96], [8.61, 7.49, 5.64], [6.94, 1.31, 8.58], [9.22, 5.07, 5.29], [2.22, 5.89, 10.65], [7.56, 5.77, 0.19], [1.71, 4.95, 8.57], [10.58, 3.52, 8.86], [6.25, 7.72, 5.48], [6.8, 4.36, 1.9], [9.94, 8.25, 9.35], [2.56, 7.22, 1.83], [8.38, 10.56, 2.59], [2.05, 2.25, 8.48], [10.74, 1.18, 8.13], [8.89, 2.11, 9.35], [7.95, 6.98, 9.03]], "Cr": [[9.0, 4.77, 2.68], [3.69, 4.08, 7.32], [4.19, 10.01, 10.44], [6.3, 0.85, 3.8], [10.05, 9.86, 0.78], [2.61, 4.6, 2.48], [5.02, 2.73, 5.47], [7.24, 3.42, 4.55], [1.92, 10.07, 1.3], [1.54, 7.61, 8.19]], "Fe": [[1.77, 9.05, 5.51], [0.14, 3.27, 2.14], [3.22, 8.89, 3.55], [7.09, 6.04, 4.0], [3.96, 3.75, 9.63], [0.23, 7.27, 5.67], [6.65, 1.32, 6.26], [0.78, 7.91, 0.31], [5.08, 4.38, 3.35], [9.28, 7.24, 1.33], [5.74, 9.01, 3.52], [9.8, 9.47, 4.85], [2.99, 1.38, 10.55], [9.18, 3.58, 0.42], [4.53, 6.68, 3.48], [3.9, 9.13, 8.14], [7.41, 5.6, 6.72], [7.4, 9.77, 5.17], [3.77, 6.4, 8.6], [6.14, 2.12, 1.96], [2.8, 1.97, 5.99], [9.88, 2.97, 4.33], [5.4, 1.22, 10.63], [6.24, 3.49, 7.5], [5.94, 5.44, 8.87], [1.49, 2.62, 4.06], [6.31, 10.02, 1.31], [5.89, 7.58, 7.77], [5.65, 7.75, 10.19], [7.87, 0.87, 0.3], [3.1, 4.33, 4.86], [4.11, 3.07, 1.2], [2.18, 10.73, 7.13], [8.16, 8.36, 3.22], [10.57, 9.36, 7.28], [0.56, 5.81, 1.87], [0.06, 1.42, 0.12], [2.08, 0.24, 3.87], [2.22, 6.0, 6.4], [2.12, 6.74, 4.12], [8.61, 1.06, 4.66], [6.61, 7.15, 1.85], [3.92, 7.85, 5.95], [10.62, 0.78, 2.87], [4.46, 8.44, 1.54], [3.05, 8.03, 10.33], [6.02, 9.89, 7.07], [6.47, 9.93, 9.38], [4.2, 0.25, 2.23], [7.93, 8.7, 0.09], [9.17, 10.46, 9.23], [8.53, 2.18, 2.35], [3.84, 2.2, 3.53], [0.63, 4.93, 4.21], [9.83, 6.74, 3.7], [5.18, 5.41, 5.81]], "Ta": [[0.22, 0.89, 5.7], [10.28, 5.79, 10.19], [4.67, 5.71, 0.63], [0.56, 8.59, 2.99], [1.41, 10.22, 9.46], [4.41, 1.23, 8.11], [6.54, 3.37, 10.3], [9.96, 5.88, 7.51], [1.52, 3.56, 0.0], [0.88, 3.65, 6.48], [8.81, 2.94, 6.81], [4.25, 10.56, 5.37]]}}, "density": {"method": "The volume that VASP's r²SCAN gave after the learned potential's quench.", "known_error": "Against 31 measured amorphous metals it was 3% high on average, and its root-mean-square error in a change was 9%.", "g_per_cm3": 9.35}}